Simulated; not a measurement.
{"formula": "C4H7KO6", "space_group": "Cc", "property": "Pockels effect", "method": {"name": "r²SCAN perturbation theory for χ⁽²⁾, the Raman tensors and the Born charges, and r²SCAN+rVV10 finite displacements for the vibrations at Γ, in a clamped cell at 0 K and at low optical frequency", "program": "The DFT code, with our own scripts for combining those by Veithen, Gonze and Ghosez's formula", "known_error": "The error of these figures isn't known, since our tests against measurement counted no such run."}, "notes": ["The groups that contain hydrogen are held in one orientation here. In a real crystal such groups often turn or are disordered, which can average their share of the effect away.", "The remaining notes are on the crystal's structure and ground state.", "The gap in r²SCAN+rVV10 is typically 20 to 30% too narrow, by our tests."], "caution": "Some of these results are doubtful; see the notes after them.", "values": {"largest_r_pm_per_V": null, "largest_n3r_pm_per_V": null, "largest_n3r_over_the_permittivity_along_the_field_pm_per_V": null}, "structure": {"cell": {"a": 10.377, "b": 10.303, "c": 7.541, "beta": 121.08}, "sites": [["K", "4a", 0.0027, 0.0634, 0.0018], ["H", "4a", 0.0326, 0.3095, 0.6596], ["H", "4a", 0.157, 0.4378, 0.6864], ["H", "4a", 0.1744, 0.3237, 0.2513], ["H", "4a", 0.2821, 0.0542, 0.7719], ["H", "4a", 0.3632, 0.2801, 0.7964], ["H", "4a", 0.3126, 0.104, 0.0829], ["H", "4a", 0.4237, 0.121, 0.325], ["C", "4a", 0.1488, 0.3436, 0.7464], ["C", "4a", 0.1865, 0.2313, 0.4896], ["C", "4a", 0.2026, 0.3565, 0.9753], ["C", "4a", 0.247, 0.2445, 0.7201], ["O", "4a", 0.1038, 0.142, 0.3868], ["O", "4a", 0.1055, 0.3313, 0.0279], ["O", "4a", 0.2263, 0.3273, 0.4145], ["O", "4a", 0.2367, 0.127, 0.8086], ["O", "4a", 0.3285, 0.082, 0.2189], ["O", "4a", 0.3352, 0.388, 0.0974]], "relaxed_in": "r²SCAN+rVV10", "starting_structure": "a measured one from the Crystallography Open Database"}, "ground_state": {"method": "r²SCAN+rVV10", "program": "dft", "energy_above_hull_meV_per_atom": 103, "magnetic_order": "none"}, "notes_on_the_results": {"notes": ["This run failed a check, so its figures are only in these notes, as calculated, and aren't given as values. Most of the result comes from the ions, and a proton lies in a short hydrogen bond. Harmonic vibrations describe such a bond poorly, since they leave out the proton's zero-point motion and tunnelling.", "The electrons' response keeps r²SCAN's own gap, which is about 5.1 eV on its k-mesh, though a mesh can miss the band edges. The cell is clamped, as above its acoustic resonances, so the part that a piezoelectric strain adds is left out.", "r in pm/V, with its electrons' and its ions' parts in brackets, and x along a, y along b and z normal to both: r₁₃ = −1.86 (−0.47, −1.38), r₅₃ = −1.34 (+0.06, −1.40), r₄₂ = +1.12 (+0.11, +1.01), r₅₁ = −0.94 (−0.44, −0.50), r₂₃ = +0.92 (+0.13, +0.79), r₃₁ = −0.71 (+0.06, −0.77), and the other independent entries are smaller.", "The largest coefficient for any polarisation of the light and direction of the field is 2.78 pm/V, for light polarised at θ = 59° from z and φ = 0° from x, and a field at θ = 27° from z and φ = 0° from x. The clamped permittivity along that field is 4.82.", "Of that coefficient, taken as positive, the electrons give +0.46 pm/V and the ions +2.32. The ions' largest parts come from the vibrations at 227 cm⁻¹ (+0.82 pm/V, with its kinetic energy 78% on O and 12% on C) and 100 cm⁻¹ (+0.44 pm/V, with 74% on O and 13% on K).", "The electrons' refractive index n at low frequency is 1.496 for light polarised along b; 1.511 at θ = 68° from z and φ = 0° from x; 1.586 at θ = 22° from z and φ = 180° from x (x lies along a, and z is normal to a and b). A field E changes the refractive index n by −n³rE/2.", "The product n³r reaches 9.62 pm/V, for about the same light and field as r.", "The ratio of n³r to the clamped permittivity along the field reaches 2.03 pm/V, for light polarised at θ = 55° from z and φ = 0° from x, and a field at θ = 39° from z and φ = 0° from x. There n is 1.514, the clamped permittivity is 4.65, and r is 2.72 pm/V, of which the electrons give +0.47 pm/V and the ions +2.25. The ions' largest parts come from the vibrations at 227 cm⁻¹ (+0.79 pm/V, with its kinetic energy 78% on O and 12% on C) and 100 cm⁻¹ (+0.34 pm/V, with 74% on O and 13% on K).", "A proton lies in a short hydrogen bond, which harmonic vibrations describe poorly, so the ions' part is rough."]}, "run_times": {"this_property": ["r²SCAN DFPT Raman tensors and χ⁽²⁾ with their ground state (36 atoms, 18 k-points, 3×3×3 k-mesh for the density and further k-points of its own for the field's response): 38 s on 16 vCPUs (AMD EPYC).", "r²SCAN+rVV10 finite-difference Γ-point phonons with their ground state (36 atoms, 32 k-points): 8.0 min on 16 vCPUs (Intel Xeon).", "r²SCAN DFPT permittivity and Born charges with their ground state (36 atoms, 32 k-points, further k-points of its own for the field's response): 14 s on 16 vCPUs (AMD EPYC).", "Together these used 2.4 vCPU-hours."]}}